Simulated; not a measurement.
{"formula": "CrNbF6", "space_group": "I4/mmm", "property": "orbital make-up of the electronic states", "method": {"name": "r²SCAN+U (U = 1 eV on Cr), with Löwdin's projections of the states", "program": "our DFT code", "known_error": "In our tests on eleven compounds of Cr to Ni, VASP's U, which acts on other orbitals than our DFT code's, gave the d states 1 to 9 points more of the valence edge, in one made the lowest empty state another band's, and moved the d states' centre up by up to 0.4 eV and the anion's p down by up to 0.6 in the five where those were compared, while another choice of orbitals often changes a share by 10 to 60% of itself."}, "notes": ["Our DFT code projects the states on free atoms' orbitals, made orthogonal by Löwdin's method, and our own script averages over energy, so counts and shares are approximate.", "A shell's centre is the mean energy of the middle 80% of its filled states, over all its element's atoms, and its marks are the means around their 10% and 90% points. Its count includes its share of the bonds, so a formally empty shell has one too.", "What a shell has below the lowest energy that is counted, as in the 2s bands of N, O and F, is left out, so its count can be short.", "Energies are from the valence-band top, and states are counted down to −12 eV. A shell may have gaps between its marks, so its centre is a mean and needn't be a level. Weight in a distant band can pull a mark far out, and the centre too.", "The U lowers the filled states of the shell that it acts on and raises the empty ones, so these figures depend on its size.", "The shares of the highest filled and the lowest empty state are means over any states that are degenerate with them. Those within 0.3 eV can differ, since a flatter band nearby can outweigh that state.", "The rest of the states lies in shells that aren't named, such as most elements' outer s, or in no orbital, as between the atoms. Most metals' empty p shells aren't projected on, so their neighbours' counts and shares take in part of that weight.", "The remaining notes are on the crystal's structure and ground state.", "A real form can lie above another if it is made at high pressure or temperature. DFT can also misrank two forms, as r²SCAN puts rutile above anatase, and hcp Co above bcc.", "r²SCAN+U can choose the wrong magnetic order, or give one to a crystal that really has none."], "caution": "The crystal's structure or ground state is in some doubt; see the notes after the results.", "structure": {"cell": {"a": 5.659, "c": 8.59}, "sites": [["Cr", "2a", 0, 0, 0], ["Nb", "2b", 0, 0, 0.5], ["F", "4e", 0, 0, 0.2774], ["F", "8h", 0.2474, 0.2474, 0]], "relaxed_in": "r²SCAN+U (U = 1 eV on Cr)", "starting_structure": "a calculated one from the Materials Project"}, "values": {"filled_shells": {"Cr 3d": {"electrons_per_atom": 4.2, "centre_eV": -2.1, "lower_mark_eV": -7.2, "upper_mark_eV": -0.7}, "Nb 4d": {"electrons_per_atom": 2.5, "centre_eV": -5.6, "lower_mark_eV": -8.9, "upper_mark_eV": -0.1}, "F 2p": {"electrons_per_atom": 5.6, "centre_eV": -6.79, "lower_mark_eV": -8.4, "upper_mark_eV": -5.7}}, "shares_within_0.3_eV_of_the_valence_band_top_percent": {"Nb 4d": 76, "F 2p": 18, "Cr 3d": 1, "the rest": 4}, "shares_within_0.3_eV_of_the_conduction_band_bottom_percent": {"Nb 4d": 75, "F 2p": 18, "Cr 3d": 1, "the rest": 5}, "shares_of_the_highest_filled_state_percent": {"Nb 4d": 78, "F 2p": 20, "the rest": 2}, "shares_of_the_lowest_empty_state_percent": {"Nb 4d": 76, "F 2p": 18, "Cr 3d": 2, "the rest": 4}}, "ground_state": {"method": "r²SCAN+U", "program": "our DFT code", "energy_above_hull_meV_per_atom": 41, "magnetic_order": "antiferromagnetic"}, "notes_on_the_results": {"notes": ["The remaining notes are on the crystal's structure and ground state.", "Another structure of this formula, one built by analogy with a form of NbVF₆, in space group P-1, lies 9 meV per atom below the crystal.", "The electrons with a U may settle in several states, and this is the lowest that a search found in this cell.", "The crystal has moments on Nb, which has no U, and in our tests on such compounds the gap in r²SCAN+U was typically a third of HSE06's."]}, "run_times": {"this_property": ["Our DFT code, r²SCAN+U single point with density of states (16 atoms, 100 k-points, 700-point k-mesh for the density of states, spin-polarised): 47 s on 16 vCPUs (AMD EPYC)."]}}